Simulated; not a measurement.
{"formula": "Ca2ZrRh3", "space_group": "Cmmm", "property": "orbital make-up of the electronic states", "method": {"name": "r²SCAN, with Löwdin's projections of the states", "program": "our DFT code", "known_error": "In our tests on 61 crystals, our DFT code and VASP agreed within 0.05 eV on a centre and 1 point on a share nine times in ten, but another choice of orbitals often changes a share by 10 to 60% of itself, and typically moves a centre by 0.1 eV, or by 0.3 for an early metal's d and 0.7 for a metal's p."}, "notes": ["Our DFT code projects the states on free atoms' orbitals, made orthogonal by Löwdin's method, and our own script averages over energy, so counts and shares are approximate.", "A shell's centre is the mean energy of the middle 80% of its filled states, over all its element's atoms, and its marks are the means around their 10% and 90% points. Its count includes its share of the bonds, so a formally empty shell has one too.", "Energies are from the Fermi level, and states are counted down to −12 eV, or −17 for Zr 4d. A shell may have gaps between its marks, so its centre is a mean and needn't be a level. Weight in a distant band can pull a mark far out, and the centre too.", "Densities of states are of both spins, and are converged to about 5%, except beside narrow peaks and in dips. Those at the Fermi level are averaged over about 0.1 eV, so beside a steep edge they take in its tail.", "The rest of the states lies in shells that aren't named, such as most elements' outer s, or in no orbital, as between the atoms. Most metals' empty p shells aren't projected on, so their neighbours' counts and shares take in part of that weight.", "The empty d shell of Ca is projected on for the shares, and not for the counts.", "The d shell of Ca is wide enough to take in part of the neighbours' states, so its weight at the Fermi level can be too high."], "values": {"filled_shells": {"Zr 4d": {"electrons_per_atom": 2.9, "centre_eV": -2.75, "lower_mark_eV": -3.8, "upper_mark_eV": -0.7}, "Rh 4d": {"electrons_per_atom": 8.7, "centre_eV": -2.2, "lower_mark_eV": -3.4, "upper_mark_eV": -1.1}}, "states_at_the_fermi_level_per_eV_per_atom": 0.41, "mean_states_per_eV_per_atom_in_ranges_from_the_fermi_level": {"−1.5 to 0 eV": 0.86, "−0.3 to 0 eV": 0.39, "0 to 0.3 eV": 0.41, "0 to 1.5 eV": 0.5}, "shares_at_the_fermi_level_percent": {"Rh 4d": 34, "Zr 4d": 22, "Ca 3d": 17, "the rest": 27}, "states_at_the_fermi_level_per_eV_per_atom_of_its_element": {"Ca 3d": 0.21, "Zr 4d": 0.53, "Rh 4d": 0.28}}, "structure": {"cell": {"a": 4.719, "b": 14.085, "c": 6.835}, "sites": [["Ca", "2a", 0, 0, 0], ["Ca", "2d", 0, 0, 0.5], ["Ca", "4i", 0, 0.3343, 0], ["Zr", "4j", 0, 0.3352, 0.5], ["Rh", "4l", 0, 0.5, 0.2719], ["Rh", "8n", 0, 0.1742, 0.2793]], "relaxed_in": "r²SCAN", "starting_structure": "a calculated one from the Alexandria database"}, "ground_state": {"method": "r²SCAN", "program": "our DFT code", "energy_above_hull_meV_per_atom": 32, "magnetic_order": "none"}, "notes_on_the_results": {"notes": ["Within 1.5 eV of the Fermi level the density of states, per eV and atom and averaged over about 0.1 eV, is highest (2.23) at the lower end of that range. Within 1.5 eV of the Fermi level it is lowest (0.29) at +0.35 eV."]}, "run_times": {"this_property": ["Our DFT code, r²SCAN single point with density of states, 2 runs (12 atoms, 320 k-points, 2,250-point k-mesh for the density of states): 48 to 69 s each on 16 vCPUs (AMD EPYC).", "Of these, the runs added for the analysis of the shells (methods run: r²SCAN) used 18 vCPU-minutes.", "Of these, the runs added for the analysis of the Fermi level (methods run: r²SCAN) used 13 vCPU-minutes.", "A calculation may also rest on runs that weren't added for it."]}}